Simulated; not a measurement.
{"formula": "BaSr2ThSe7", "space_group": "Imm2", "property": "orbital make-up of the electronic states", "method": {"name": "r²SCAN+rVV10, with Löwdin's projections of the states", "program": "our DFT code", "known_error": "In our tests on 61 crystals, our DFT code and VASP agreed within 0.05 eV on a centre and 1 point on a share nine times in ten, but another choice of orbitals often changes a share by 10 to 60% of itself, and typically moves a centre by 0.1 eV, or by 0.3 for an early metal's d and 0.7 for a metal's p."}, "notes": ["Our DFT code projects the states on free atoms' orbitals, made orthogonal by Löwdin's method, and our own script averages over energy, so counts and shares are approximate.", "A shell's centre is the mean energy of the middle 80% of its filled states, over all its element's atoms, and its marks are the means around their 10% and 90% points. Its count includes its share of the bonds, so a formally empty shell has one too.", "Energies are from the valence-band top, and states are counted down to −12 eV, or −17 for Ba 5p, Th 6d and Se 4p. A shell may have gaps between its marks, so its centre is a mean and needn't be a level. Weight in a distant band can pull a mark far out, and the centre too.", "The shares of the highest filled and the lowest empty state are means over any states that are degenerate with them. Those within 0.3 eV can differ, since a flatter band nearby can outweigh that state.", "In reality the 5f states of Th are much changed by spin–orbit coupling and by correlation, which are left out, so their figures are only a rough guide.", "The rest of the states lies in shells that aren't named, such as most elements' outer s, or in no orbital, as between the atoms. Most metals' empty p shells aren't projected on, so their neighbours' counts and shares take in part of that weight.", "The empty d shells of Ba and Sr are projected on for the shares, and not for the counts.", "The d shells of Ba, Sr and Th are wide enough to take in part of the neighbours' states, so their weight in the filled states can be too high.", "The f shell of Th is empty in the free atom, so its count is mixed in from other states, and its weight in the filled states depends much on the projection.", "These states are calculated without spin–orbit coupling, which would split Ba 5p, Se 4p, Th 5f and Th 6d.", "The remaining notes are on the crystal's structure and ground state.", "The gap in r²SCAN+rVV10 is typically 20 to 30% too narrow, by our tests."], "values": {"filled_shells": {"Ba 5p": {"electrons_per_atom": 6.0, "centre_eV": -12.03, "lower_mark_eV": -12.6, "upper_mark_eV": -10.7}, "Th 6d": {"electrons_per_atom": 2.4, "centre_eV": null, "lower_mark_eV": null, "upper_mark_eV": -1.2}, "Th 5f": {"electrons_per_atom": 0.7, "centre_eV": -1.09, "lower_mark_eV": -4.1, "upper_mark_eV": -0.3}, "Se 4p": {"electrons_per_atom": 4.8, "centre_eV": -1.85, "lower_mark_eV": -3.9, "upper_mark_eV": -0.4}}, "shares_within_0.3_eV_of_the_valence_band_top_percent": {"Se 4p": 88, "Sr 4d": 5, "Th 5f": 2, "Ba 5d": 2, "Th 6d": 1, "the rest": 2}, "shares_within_0.3_eV_of_the_conduction_band_bottom_percent": {"Se 4p": 81, "Ba 5d": 6, "Sr 4d": 1, "Th 6d": 1, "the rest": 11}, "shares_of_the_highest_filled_state_percent": {"Se 4p": 90, "Th 5f": 5, "Sr 4d": 2, "Ba 5d": 1, "Th 6d": 1, "the rest": 2}, "shares_of_the_lowest_empty_state_percent": {"Se 4p": 77, "Ba 5d": 9, "Sr 4d": 1, "Th 6d": 1, "the rest": 11}}, "structure": {"cell": {"a": 5.796, "b": 12.155, "c": 9.351}, "sites": [["Ba", "2a", 0, 0, 0], ["Sr", "4d", 0, 0.263, 0.2925], ["Th", "2b", 0, 0.5, 0.9034], ["Se", "2a", 0, 0, 0.3474], ["Se", "4c", 0.295, 0, 0.6999], ["Se", "4d", 0, 0.2632, 0.9474], ["Se", "4d", 0, 0.4018, 0.6042]], "relaxed_in": "r²SCAN+rVV10", "starting_structure": "a calculated one, made by putting other elements into a structure from the Materials Project or the Crystallography Open Database and relaxing it with the learned potential PET-OMat"}, "ground_state": {"method": "r²SCAN+rVV10", "program": "our DFT code", "energy_above_hull_meV_per_atom": 43, "magnetic_order": "none"}, "notes_on_the_results": {"notes": ["Part of Th 6d lies far down, among the s bands, which pull its lower mark down to −11.7 eV, and can pull its centre too, which comes out at −3.43 eV, so neither is given as a value.", "The highest energy at which Ba 5p holds most of the states is −11.64 eV, with no empty range between that and the next filled states."]}, "run_times": {"this_property": ["Our DFT code, r²SCAN+rVV10 single point with density of states, 2 runs (11 atoms, 5×5×5 k-mesh, 11×11×11 k-mesh for the density of states): 69 s to 2.4 min each on 16 vCPUs.", "Of these, the runs added for the analysis of the shells (methods run: r²SCAN+rVV10) used 38 vCPU-minutes.", "Of these, the runs added for the analysis of the band edges (methods run: r²SCAN+rVV10) used 18 vCPU-minutes.", "A calculation may also rest on runs that weren't added for it."]}}